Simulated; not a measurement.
{"formula": "CaNi2O4", "space_group": "C2/c", "property": "effective masses", "method": {"name": "r²SCAN+U without spin–orbit coupling or phonons, as the bare bands' conductivity masses, averaged over each edge's carriers at 300 K", "program": "The DFT code and BoltzTraP2 26.3.1"}, "notes": ["A carrier's mass is the harmonic mean over directions.", "The distance to the next band is the least at one k-point, among the states within 0.1 eV of the edge.", "The moments are held in their order, which a real crystal may have lost at 300 K. Another order, even of nearly the same energy, can halve or double a heavy mass.", "These masses can depend strongly on the U, and with the same U two codes differed by a quarter in one of our tests. Real carriers in such a crystal may hop as small polarons, which are left out.", "Coordinates of k are in the reciprocal axes of the conventional cell.", "The remaining notes are on the crystal's structure and ground state.", "In our tests on oxides, the gap in r²SCAN with a U missed measured ones by 0.5 eV on average, and was about as often too wide as too narrow.", "r²SCAN+U can choose the wrong magnetic order, or give one to a crystal that really has none."], "caution": "Some of these results are doubtful; see the notes after them.", "values": {"electron_mass_mₑ": 3.3, "electron_masses_by_direction_mₑ": {"at 6° from a": 2.4, "along b": 2.6, "at 6° from the normal to the ab plane": 9.6}, "electron_density_of_states_mass_mₑ": 5.3, "effective_density_of_conduction_states_at_300_K_per_cm3": 3e+20, "conduction_bottom_at": "near k = (0.95, 0.1, −0.57)", "distance_to_the_next_conduction_band_of_its_spin_eV": 0.15, "hole_mass_mₑ": 2.7, "hole_masses_by_direction_mₑ": {"at 17° from [101]": 1.9, "along b": 3.0, "at 2° from [10−1]": 3.9}, "hole_density_of_states_mass_mₑ": 4.1, "effective_density_of_valence_states_at_300_K_per_cm3": 2.1e+20, "valence_top_at": "Γ", "distance_to_the_next_valence_band_of_its_spin_eV": 0.05}, "structure": {"cell": {"a": 7.713, "b": 8.817, "c": 5.886, "beta": 129.21}, "sites": [["Ca", "4e", 0, 0.3872, 0.25], ["Ni", "4a", 0, 0, 0], ["Ni", "4c", 0.25, 0.25, 0], ["O", "8f", 0.0158, 0.2125, 0.0001], ["O", "8f", 0.2338, 0.0368, 0.9062]], "relaxed_in": "r²SCAN+U (U = 2.4 eV on Ni)", "starting_structure": "a calculated one from the Materials Project"}, "ground_state": {"method": "r²SCAN+U", "program": "dft", "energy_above_hull_meV_per_atom": 83, "magnetic_order": "antiferromagnetic"}, "notes_on_the_results": {"notes": ["HSE06 puts the conduction bottom at zone-boundary point k = (1, 0, −0.5), so the electrons' masses may differ from these.", "The gap of these bands, 1.01 eV, is well under HSE06's, 2.43, but HSE06 can overstate the gaps of such compounds, so either may be the nearer.", "The remaining notes are on the crystal's structure and ground state.", "The crystal's relaxation began in space group P-1 with 14 atoms in the primitive cell, and ended within 0.03 Å of the higher symmetry of space group C2/c.", "Another structure of this formula, one from the Materials Project in space group Pnma, lies 74 meV per atom below the crystal."], "on_the_method": {"known_error": "We have no test on magnets or on bands as narrow as its electrons', whose masses depend strongly on the functional and the U, and whose real carriers often hop as small polarons."}}, "run_times": {"this_property": ["r²SCAN+U single point with band energies, 6 runs (14 atoms, 294 k-points, spin-polarised): from 20 s (bands at 1 k-point) to 45 s (bands at 320 k-points) on 16 vCPUs (AMD EPYC), summing to 3.6 min.", "BoltzTraP2, band interpolation and Boltzmann transport (14 atoms, 8 bands, 703 irreducible k-points): 21 s on 4 vCPUs (AMD EPYC).", "Together these used 58 vCPU-minutes."]}}